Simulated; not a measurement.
{"formula": "Ba2MgSi2O7", "space_group": "C2/c", "property": "point defect", "of": {"defect": "Mg on Ba's site"}, "method": {"name": "HSE06 supercell at one k-point, with the atoms held where r²SCAN left them after a search in PBEsol, and corrected for its size", "program": "VASP 6.6.1, with our DFT code for the band gap and the permittivities, and pydefect 0.10.1 for the correction", "known_error": "This sort of defect wasn't checked systematically, but donors' levels deeper than 0.1 eV were 0.3 eV from measured ones on average, and anion vacancies' 0.5 eV; it binds localised holes less deeply than our study in r²SCAN, by up to 2 eV in the widest gaps."}, "notes": ["Charges from +2 to −2 were calculated, in a supercell of 72 atoms whose images lie 9.6 Å apart. There, at one mean-value k-point, away from Γ, VASP relaxed 19 defect structures with PBEsol, and then, with r²SCAN, the best at each charge that the defect held. A relaxation stops, often at its first step in the second functional, once it is predicted to gain under 4 meV more in the first or 8 meV in the second, and that gain is counted. One that runs out of steps may have up to 50 meV left. The size correction (after Kumagai and Oba) uses a static permittivity of 7.3 to 9.7 by axis.", "An electron that might trap itself beside it wasn't sought.", "The remaining notes are on the crystal's structure and ground state.", "The gap in r²SCAN is typically 20 to 30% too narrow, by our tests."], "caution": "Some of these results are doubtful; see the notes after them.", "structure": {"cell": {"a": 8.429, "b": 10.739, "c": 8.463, "beta": 110.77}, "sites": [["Ba", "8f", 0.2264, 0.0437, 0.4742], ["Mg", "4e", 0, 0.7417, 0.25], ["Si", "8f", 0.1145, 0.2835, 0.1367], ["O", "4e", 0, 0.3343, 0.25], ["O", "8f", 0.0291, 0.3523, 0.9551], ["O", "8f", 0.1105, 0.1337, 0.132], ["O", "8f", 0.1983, 0.1567, 0.7673]], "relaxed_in": "r²SCAN", "starting_structure": "a calculated one from the Materials Project"}, "values": {"stable_charges": null, "transition_levels": null}, "ground_state": {"method": "r²SCAN", "program": "our DFT code", "energy_above_hull_meV_per_atom": 0, "magnetic_order": "none"}, "notes_on_the_results": {"notes": ["VASP then ran HSE06 on four of the defect's structures and on the perfect cell, with the atoms held. Those are the states that were stable in r²SCAN or might become so, and the hybrid hasn't tested any other charge. The valence-band top is the perfect cell's highest level, moved by r²SCAN's step from its k-point to the true top, and the gap of 6.3 eV is HSE06's by our DFT code.", "Its levels in HSE06 aren't settled, since the study in r²SCAN, with self-interaction taken out, traps a hole on it, and the hybrid binds it less than that study does, and by under 0.6 eV if at all, on a structure from that study.", "Counting from the valence-band top, the study from r²SCAN's energies, in the same gap, has (+1/0) at 1.35 eV; (0/−1) at 5.66 eV. That study's energy at a charge of +1 isn't plain r²SCAN's, whose self-interaction tends to spread a carrier. The trapped hole's energy is taken from its orbital, as calculated in the same structure without that carrier.", "These further numbers aren't settled. By HSE06's own states, at +1, 0, −1 and −2, (+1/0) lies 0.50 eV above the valence-band top, and (0/−1) lies 0.61 eV below the conduction-band bottom.", "Another form of this crystal is 1 meV per atom lower, so this one may be unstable to a distortion that this supercell can't hold."]}, "run_times": {"this_property": ["Our DFT code, r²SCAN single point (24 atoms, 30 k-points): 12 s on 4 vCPUs (AMD EPYC).", "Our DFT code, HSE06 single point with band energies (24 atoms, 18 k-points, bands at 1 k-point): 72 s on 16 vCPUs (AMD EPYC).", "Our DFT code, r²SCAN single point with band energies (24 atoms, 63 k-points, bands at 4 k-points): 9 s on 16 vCPUs (AMD EPYC).", "Our DFT code, r²SCAN DFPT Γ-point phonons, permittivity and Born charges with their ground state (24 atoms, 30 k-points, further k-points of its own for the field's response): 49 s on 16 vCPUs (AMD EPYC).", "pydefect, finite-size charge corrections, 36 runs: 2 to 4 s each on 4 vCPUs (AMD EPYC), summing to 92 s.", "Its runs, timed or not, include those on the perfect crystal, and the semilocal search for the defect's structures."]}}